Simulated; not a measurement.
{"title": "HF breaking the last Si–O back bond of (*O)SiF₃, on amorphous SiO₂ with 4.1 OH per nm² (after 1 HF), at site 2", "sort": "cleavage of the last back bond", "process": "chemical etching, by neutral molecules or atoms in a vacuum, with no ions, light or solvent", "equation": "(*O)SiF₃ + HF(g) → *OH + SiF₄(g)", "notation": "A star marks an atom that is bound to the rest of the solid, a dot a dangling bond, and (g) one molecule or atom in the gas.", "surface": "amorphous SiO₂ with 4.1 OH per nm². On the reacting Si atom, F and F took the place of OH and OH. The surface had already been through (*O)₂SiF₂ + HF(g) → (*O)SiF₃ + *OH. Each earlier step gave the lowest such product that a search found, whatever its barrier. The values are those of this slab's site 2 alone, and a glass's other sites can differ widely, even with the same formula.", "molecules": ["HF, hydrogen fluoride"], "series": [{"series": "A molecule breaks one of a surface atom's bonds (the proton's relay: none; the surface: amorphous SiO₂ with 4.1 OH per nm²; the site: 2; the bond: to *O (a back bond); the atom's end groups: F₃; the atom's bonds to the solid: 1; the earlier steps: 1 × HF)", "what_changes": "the etchant", "here": "HF"}, {"series": "A molecule breaks one of a surface atom's bonds (the etchant: HF; the surface: amorphous SiO₂ with 4.1 OH per nm²; the site: 2; the bond: to *O (a back bond); the atom's end groups: F₃; the atom's bonds to the solid: 1; the earlier steps: 1 × HF)", "what_changes": "the proton's relay", "here": "none"}, {"series": "A molecule breaks one of a surface atom's bonds (the etchant: HF; the proton's relay: none; the atom's end groups: F₃; the atom's bonds to the solid: 1; the earlier steps: 1 × HF; the kind of bond: one to the solid)", "what_changes": "the surface and its site", "here": "amorphous SiO₂ with 4.1 OH per nm²; site 2; (*O)SiF₃; bond to *O (a back bond)"}, {"series": "A molecule breaks one of a surface atom's bonds (the etchant: HF; the proton's relay: none; the surface: amorphous SiO₂ with 4.1 OH per nm²; the site: 2; the atom's end groups at first: F₂; the kind of bond: one to the solid; the earlier steps' gas: HF)", "what_changes": "the number of earlier steps on that atom", "here": "1, (*O)SiF₃, bond to *O (a back bond)"}], "method": {"slab": "The slab was cut from a glass that the learned potential PET-MAD-S 1.6 quenched from the melt, and that r²SCAN+rVV10 relaxed to zero stress. Its lower part is held, and the cut bonds there are capped with H or OH. That potential chose which silanols to condense, and annealed the top, and r²SCAN+rVV10 then chose among several forms. For this record DFT relaxed all but the 34 held atoms of the slab's 101 (Si₂₉H₁₁O₅₈F₃), in a periodic cell of 12.05 by 12.04 Å at 91° (1.45 nm²) that is 25 Å high.", "dft": "Plane-wave PAW DFT, with a cutoff of 570 eV (around which the plane waves fade out), the Γ point alone, Gaussian smearing of 0.01 eV and a dipole correction. Each gas is one molecule in a box, at the same cutoff. Structures were converged on r²SCAN+rVV10's own forces, to 0.03 eV/Å unless a doubt says otherwise, by our optimiser, in which a learned potential only chooses the next point. Each energy is then a single point with a search for lower electronic states, magnetic ones included. The values in HSE06-D3(BJ), rev-vdW-DF2, RPBE and ωB97M-V are such single points on r²SCAN+rVV10's structures, and not those methods' own minima or saddles. RPBE has no dispersion term, so can put a state that dispersion binds, as it does a large adsorbed molecule, far too high.", "search": "Paths were searched with the potential PET-MAD (PET-MAD-S 1.6, learned from r²SCAN without spin), with D3(BJ) added. From 1 choice of reacting atoms it relaxed 172 poses with the bonds half made, tried to climb from 22 of them to saddles, and drove the bonds from 16 other starts, and found 31 paths, repeats included. 2 of the lowest paths were then tried in DFT. The record gives one that runs downhill from the gas if there is one, and otherwise the lowest, preferring those without side reactions. Each saddle has a negative curvature in DFT, and was followed down on both sides. A lower path, or another reaction altogether, may exist. Any barrier between the gas and the path's start wasn't searched for in DFT. Beside those counts, a second search from 34 new starts, with another learned potential, offered DFT one further path. The lowest product was also sought by a second search, from new starts.", "clusters": "A value “on a cluster” is the slab's in ωB97M-V, plus the named method's less ωB97M-V's on H4F4OSi2, which is cut from each structure around the reacting atoms, with H on its 3 cut bonds. A gas is its own cluster. Those runs are the DFT code's, all-electron and scalar-relativistic, with the functionals in x2c-TZVPPall with added diffuse functions, and with no counterpoise correction. CCSD(T) is on restricted Hartree–Fock orbitals, with a frozen core and frozen natural orbitals, in x2c-TZVPPall, and MP2 adds the step to x2c-QZVPPall with diffuse functions, without extrapolating. Whatever the cluster leaves out, such as most of a molecule's binding by dispersion, stays the hybrid's. The lowest product has a cluster of its own, around its reacting atoms and any other changed bonds, which is cut from the surface before the step too. No test of that cut is given.", "zero_point_terms": "They are harmonic, from the vibrations of 8 atoms at and around the reacting bonds, with all the others held.", "warnings": "The optimiser's points go through the program's interface for dynamics, which can warn of a trajectory's energy whenever the search jumps to an unrelated structure. A real change of electronic state at a given structure shows against its single point, and is then listed as a doubt."}, "known_errors": ["Where 17 saddles from the same search were set against experiments, mostly for small molecules on silicon and metals, r²SCAN+rVV10's energy from the gas was off by 0.38 eV on average (70% of their mean size), and too low in 16. Against seven measured activation energies of eliminations from silanes, halodisilanes and germanes in the gas, r²SCAN+rVV10 with zero-point terms was off by 0.18 eV on average (8%), and missed our mark on the changes between like reactions (0.28 eV off, or about 100% of their mean size). On those molecules ωB97M-V (7%) and CCSD(T) (5%) met our marks. The highest step of one atom's removal didn't predict the measured activation energies of eight whole etches of Si and SiO₂, and missed our mark. Three of those, all by halogens or their atoms, had a stage for which no path to a stable product was found, and the other five were off by 0.8 eV on average (about 80%).", "In a random 44 steps with a whole barrier, a harder search from another seed moved that by a mean 0.04 eV (3%), and lowered no highest saddle by over 0.05 eV, but in two it found only a barrier 0.3 or 0.5 eV (5 or 48%) higher. Of eight with a partial or stray path, it lowered one by 1.05 eV (75% of those barriers' mean). Of 11 with no barrier, it gave a saddle in one. ", "Energies are electronic ones, extrapolated to no smearing, with no zero-point, thermal or entropy terms and no spin–orbit coupling. They hold for this slab and coverage, and the slab's size wasn't varied for this case.", "A surface that earlier steps prepared may not be in its lowest form. "], "doubts": ["This is one patch of 1.5 nm² of one glass, whose sites differ from each other and from other patches'. It has strained small rings, and hollows about 5 Å deep.", "Some of these results are doubtful; see the notes after them."], "reacting_bonds": {"mechanism_searched": "The reacting Si atom gains F, and the O atom from which it parts gains H.", "site_and_mechanism": "directly", "bonds_to_form": ["Si72–F102", "O70–H103"], "bonds_to_break": ["F102–H103", "Si72–O70"]}, "outcome": "One saddle was found on the path.", "values": [{"quantity": "barrier, for a part of the step", "definition": "The energy of the saddle less that of the path's start.", "eV": {"r²SCAN+rVV10": 1.42, "CCSD(T) on a cluster": 1.6, "HSE06-D3(BJ)": 1.54, "rev-vdW-DF2": 1.39, "RPBE": 1.51, "ωB97M-V": 1.49}, "agreement": "The slab's 4 methods with dispersion span 0.15 eV, or 11% of r²SCAN+rVV10's value.", "zero_point_term_to_add_eV": {"r²SCAN+rVV10": -0.08}}, {"quantity": "saddle's energy from the gas, for a part of the step", "definition": "The energy of the saddle less that of the reactants apart. It's negative where the saddle lies below the gas's level.", "eV": {"r²SCAN+rVV10": 0.64, "CCSD(T) on a cluster": 0.93, "HSE06-D3(BJ)": 0.82, "rev-vdW-DF2": 0.7, "RPBE": 1.13, "ωB97M-V": 0.8}, "agreement": "The slab's 4 methods with dispersion agree on the sign, and span 0.18 eV, or 28% of r²SCAN+rVV10's value. RPBE, without dispersion, has the same sign as r²SCAN+rVV10.", "zero_point_term_to_add_eV": {"r²SCAN+rVV10": 0.0}}, {"quantity": "reverse barrier, for a part of the step", "definition": "The energy of the saddle less that of the path's end.", "eV": {"r²SCAN+rVV10": 1.08, "CCSD(T) on a cluster": 1.28, "HSE06-D3(BJ)": 1.12, "rev-vdW-DF2": 1.03, "RPBE": 1.18, "ωB97M-V": 1.18}, "agreement": "The slab's 4 methods with dispersion span 0.15 eV, or 14% of r²SCAN+rVV10's value.", "zero_point_term_to_add_eV": {"r²SCAN+rVV10": -0.09}}, {"quantity": "adsorption energy", "definition": "The energy of the path's start less that of the reactants apart. It's negative where the gas binds, before it reacts. Only places near the reacting sites were searched.", "eV": {"r²SCAN+rVV10": -0.77, "CCSD(T) on a cluster": -0.67, "HSE06-D3(BJ)": -0.71, "rev-vdW-DF2": -0.69, "RPBE": -0.39, "ωB97M-V": -0.68}, "agreement": "The slab's 4 methods with dispersion agree on the sign, and span 0.09 eV, or 12% of r²SCAN+rVV10's value. RPBE, without dispersion, has the same sign as r²SCAN+rVV10.", "zero_point_term_to_add_eV": {"r²SCAN+rVV10": 0.08}}, {"quantity": "reaction energy", "definition": "The energy of the products apart less that of the reactants apart. It's negative where the step releases energy. The surface after was relaxed from this path's end, and may not be in its lowest form.", "eV": {"r²SCAN+rVV10": -0.03, "CCSD(T) on a cluster": 0.0, "HSE06-D3(BJ)": 0.0, "rev-vdW-DF2": -0.1, "RPBE": -0.47, "ωB97M-V": 0.0}, "agreement": "The slab's 4 methods with dispersion span 0.10 eV.", "zero_point_term_to_add_eV": {"r²SCAN+rVV10": 0.06}}, {"quantity": "reaction energy to the lowest product found", "definition": "The same equation's energy, to the lowest product of a separate search over sites and conformers, which a learned potential proposed and DFT relaxed. No path to that product was calculated. This case's series take this value. Its route or site: directly. In it O70 is bonded to H103 and Si79; H103 is bonded to O70.", "eV": {"r²SCAN+rVV10": -0.16, "CCSD(T) on a cluster": -0.12, "HSE06-D3(BJ)": -0.12, "rev-vdW-DF2": -0.22, "RPBE": -0.53, "ωB97M-V": -0.12}, "agreement": "The slab's 4 methods with dispersion agree on the sign, and span 0.10 eV, or 62% of r²SCAN+rVV10's value. RPBE, without dispersion, has the same sign as r²SCAN+rVV10."}, {"quantity": "reaction energy before anything leaves", "definition": "The energy of the path's end less that of the reactants apart.", "eV": {"r²SCAN+rVV10": -0.44, "CCSD(T) on a cluster": -0.35, "HSE06-D3(BJ)": -0.3, "rev-vdW-DF2": -0.33, "RPBE": -0.05, "ωB97M-V": -0.37}, "agreement": "The slab's 4 methods with dispersion agree on the sign, and span 0.14 eV, or 32% of r²SCAN+rVV10's value. RPBE, without dispersion, has the same sign as r²SCAN+rVV10.", "zero_point_term_to_add_eV": {"r²SCAN+rVV10": 0.09}}, {"quantity": "desorption energy of what leaves", "definition": "The energy of the products apart less that of the path's end. It includes the surface's relaxation afterwards, and no barrier to it was searched for.", "eV": {"r²SCAN+rVV10": 0.4, "CCSD(T) on a cluster": 0.35, "HSE06-D3(BJ)": 0.3, "rev-vdW-DF2": 0.22, "RPBE": -0.41, "ωB97M-V": 0.37}, "agreement": "The slab's 4 methods with dispersion agree on the sign, and span 0.18 eV, or 45% of r²SCAN+rVV10's value. RPBE, without dispersion, has the opposite sign to r²SCAN+rVV10.", "zero_point_term_to_add_eV": {"r²SCAN+rVV10": -0.03}}], "notes": ["Where two minima follow each other on the path, the saddle between them wasn't located. They can differ in conformation or in bonding.", "No rate is given, since the barrier or the vibrations that were calculated don't support one."], "states": {"about": "All of these are r²SCAN+rVV10's, unless a key names another method. An atom's number is its place in the cell, and a bonded neighbour is any atom within about 1.3 times the sum of the covalent radii, which at a saddle can be a mere contact. Energies count from the surface before the step, with any arriving gas far away. An imaginary wavenumber is from DFT's curvature along a direction that the optimiser's model gave, so its size is a lower limit. Stiff vibrations are the harmonic ones above 1300 cm⁻¹, of the atoms around the reacting bonds alone. A slab's gap and edges are those of the whole thin slab at its k-points, surface states and underside included, so they aren't the material's own. Where a molecule has no bound empty level, its LUMO is a state of its box. The dipole is the whole cell's, and is positive where its positive end is on top.", "in_order": [{"state": "the surface before the step", "is": "a minimum", "lengths_Å": {"Si72–O70": 1.59}, "bonded_neighbours_Å": {"O70": "Si72 1.59, Si79 1.61", "Si72": "F98 1.56, F100 1.57, F99 1.57, O70 1.59"}, "bader_charges_e": {"O70": -1.67, "Si72": 3.39}, "gap_eV": {"r²SCAN+rVV10": 6.35, "HSE06-D3(BJ)": 7.45}, "band_edges_from_the_vacuum_eV": {"r²SCAN+rVV10": {"highest_filled": -8.33, "lowest_empty": -1.98}, "HSE06-D3(BJ)": {"highest_filled": -9.24, "lowest_empty": -1.79}}, "dipole_e_Å": -0.51, "angles_deg": {"Si72–O70–Si79": 148}}, {"state": "the arriving gas", "is": "a molecule of HF", "lengths_Å": {"F102–H103": 0.92}, "stiff_vibrations_per_cm": [4095], "bonded_neighbours_Å": {"F102": "H103 0.92", "H103": "F102 0.92"}, "bader_charges_e": {"F102": -0.72, "H103": 0.72}, "homo_lumo_gap_eV": {"r²SCAN+rVV10": 9.73, "HSE06-D3(BJ)": 10.74}}, {"state": "the path's start", "is": "a minimum", "energy_eV": -0.77, "lengths_Å": {"Si72–F102": 4.04, "O70–H103": 3.56, "F102–H103": 0.97, "Si72–O70": 1.58}, "stiff_vibrations_per_cm": [3067], "bonded_neighbours_Å": {"O70": "Si72 1.58, Si79 1.62", "Si72": "F98 1.56, F99 1.57, F100 1.57, O70 1.58", "F102": "H103 0.97", "H103": "F102 0.97"}, "bader_charges_e": {"O70": -1.68, "Si72": 3.39, "F102": -0.79, "H103": 0.74, "sum over the atoms from the gas": -0.05}, "gap_eV": {"r²SCAN+rVV10": 6.41, "HSE06-D3(BJ)": 7.55}, "dipole_e_Å": -0.61}, {"state": "the saddle", "is": "a saddle", "energy_eV": 0.64, "lengths_Å": {"Si72–F102": 1.9, "O70–H103": 1.18, "F102–H103": 1.19, "Si72–O70": 1.74}, "angles_deg": {"H103–F102–Si72": 76, "O70–Si72–F102": 72, "F102–H103–O70": 130, "Si72–O70–H103": 82}, "imaginary_wavenumber_per_cm": 747, "stiff_vibrations_per_cm": [1951], "bonded_neighbours_Å": {"O70": "H103 1.18, Si79 1.66, Si72 1.74", "Si72": "F98 1.57, F100 1.57, F99 1.61, F102 1.90, O70 1.74", "F102": "H103 1.19, Si72 1.90", "H103": "O70 1.18, F102 1.19"}, "bader_charges_e": {"O70": -1.59, "Si72": 3.39, "F102": -0.79, "H103": 0.69}, "gap_eV": {"r²SCAN+rVV10": 6.22, "HSE06-D3(BJ)": 7.36}, "dipole_e_Å": -0.64}, {"state": "intermediate 1", "is": "a minimum", "energy_eV": -0.15, "lengths_Å": {"Si72–F102": 1.59, "O70–H103": 0.97, "F102–H103": 2.32, "Si72–O70": 2.1}}, {"state": "the path's end", "is": "a minimum", "energy_eV": -0.44, "lengths_Å": {"Si72–F102": 1.58, "O70–H103": 0.96, "F102–H103": 2.43, "Si72–O70": 3.43}, "stiff_vibrations_per_cm": [3861], "bonded_neighbours_Å": {"O70": "H103 0.96, Si79 1.63", "Si72": "F100 1.56, F98 1.56, F99 1.56, F102 1.58", "F102": "Si72 1.58", "H103": "O70 0.96"}, "bader_charges_e": {"O70": -1.44, "Si72": 3.4, "F102": -0.86, "H103": 0.62}, "gap_eV": {"r²SCAN+rVV10": 6.31, "HSE06-D3(BJ)": 7.41}, "dipole_e_Å": -0.22}, {"state": "the surface after the step", "is": "a minimum", "lengths_Å": {"O70–H103": 0.96}, "stiff_vibrations_per_cm": [3862], "bonded_neighbours_Å": {"O70": "H103 0.96, Si79 1.64", "H103": "O70 0.96"}, "bader_charges_e": {"O70": -1.43, "H103": 0.62}, "gap_eV": {"r²SCAN+rVV10": 6.31, "HSE06-D3(BJ)": 7.36}, "band_edges_from_the_vacuum_eV": {"r²SCAN+rVV10": {"highest_filled": -7.91, "lowest_empty": -1.59}, "HSE06-D3(BJ)": {"highest_filled": -8.83, "lowest_empty": -1.47}}, "dipole_e_Å": -0.14}, {"state": "the leaving gas", "is": "a molecule of SiF₄", "lengths_Å": {"Si72–F102": 1.56}, "bonded_neighbours_Å": {"Si72": "F100 1.56, F102 1.56, F99 1.56, F98 1.56", "F102": "Si72 1.56"}, "bader_charges_e": {"Si72": 3.4, "F102": -0.85}, "homo_lumo_gap_eV": {"r²SCAN+rVV10": 10.51, "HSE06-D3(BJ)": 11.53}}]}, "structures": {"about": "Positions in Å of the reacting groups and the atoms that hold them, with the vacuum along +z. The minima and saddles are r²SCAN+rVV10's. The slab is periodic in its plane, so two bonded atoms may be printed a cell apart.", "the path's start": "O70 9.88 6.43 15.20; Si72 8.54 6.97 15.83; Si79 11.48 6.32 15.01; F98 8.77 7.63 17.23; F99 7.88 8.05 14.90; F100 7.49 5.81 16.05; F102 9.99 3.30 16.70; H103 9.05 3.21 16.49", "the saddle": "O70 9.90 6.32 15.33; Si72 8.61 7.44 15.67; Si79 11.52 6.30 14.99; F98 8.92 8.20 17.01; F99 9.12 8.50 14.57; F100 7.09 7.44 15.27; F102 8.24 5.83 16.60; H103 9.28 5.63 16.06", "the path's end": "O70 9.92 6.07 15.14; Si72 7.08 7.87 15.83; Si79 11.53 6.20 14.95; F98 7.33 8.66 17.15; F99 8.19 8.18 14.78; F100 5.62 8.05 15.32; F102 7.24 6.34 16.19; H103 9.58 5.71 15.95"}, "notes_on_the_results": {"doubts": ["Si72–O70 parted between intermediate 1 and the path's end, where no saddle was located, so the saddles given are those of other parts of the step."]}, "run_times": ["r²SCAN+rVV10 relaxation, with the learned potential PET-MAD choosing the steps, 15 runs (98 to 103 atoms): 50 to 216 s each on 16 vCPUs (AMD EPYC, Intel Xeon).", "r²SCAN+rVV10 single point, with a search for lower electronic states, 19 runs (98 to 103 atoms): 47 to 261 s each on 16 vCPUs (AMD EPYC, Intel Xeon).", "search for the lowest product with the learned potential PET-MAD and D3(BJ), 2 runs (101 to 103 atoms): 394 to 702 s each on 16 vCPUs (AMD EPYC, Intel Xeon).", "r²SCAN+rVV10 relaxation of a molecule in the DFT code, with the learned potential PET-MAD choosing the steps, 3 runs (2 to 5 atoms): 11 to 45 s each on 8 vCPUs (AMD EPYC, Intel Xeon).", "r²SCAN+rVV10 single point of a molecule in the DFT code, with a search for lower electronic states, 3 runs (2 to 5 atoms): 17 to 30 s each on 8 vCPUs (AMD EPYC, Intel Xeon).", "relaxations with the learned potential PET-MAD and D3(BJ) (101 atoms): 489 s on 8 vCPUs (AMD EPYC).", "search for the step's paths with the learned potential PET-MAD and D3(BJ) (103 atoms): 2,895 s on 16 vCPUs (AMD EPYC).", "starts for a second search with the learned potential PET-MAD and D3(BJ) (103 atoms): 381 s on 8 vCPUs (Intel Xeon).", "searches for saddles and their ends with a learned potential, and not DFT (103 atoms): 41 s on one shared H100.", "single points on a second search's paths with the learned potential PET-MAD and D3(BJ) (103 atoms): 196 s on 4 vCPUs (AMD EPYC).", "r²SCAN+rVV10 search for saddles and their ends in the DFT code, with the learned potential PET-MAD choosing the steps (103 atoms): 2,299 s on 16 vCPUs (Intel Xeon).", "first guesses at the step's saddles with the learned potential PET-MAD and D3(BJ) (103 atoms): 615 s on 16 vCPUs (AMD EPYC).", "relaxations with a learned potential, and not DFT (98 atoms): 56 s on one shared H100.", "checks of the proposed structures with the learned potential PET-MAD and D3(BJ) (103 atoms): 47 s on 8 vCPUs (Intel Xeon).", "rev-vdW-DF2 single point, with a search for lower electronic states, 2 runs (98 to 101 atoms): 26 to 47 s each on 16 vCPUs (AMD EPYC).", "RPBE single point, with a search for lower electronic states, 2 runs (98 to 101 atoms): 20 to 41 s each on 16 vCPUs (AMD EPYC).", "HSE06-D3(BJ) single point, with a search for lower electronic states, 2 runs (98 to 101 atoms): 12 s each on one H200.", "ωB97M-V single point, with a search for lower electronic states, 2 runs (98 to 101 atoms): 21 to 25 s each on one H200.", "rev-vdW-DF2 single point of a molecule in the DFT code, with a search for lower electronic states, 2 runs (2 to 5 atoms): 9 to 17 s each on 8 vCPUs (AMD EPYC).", "RPBE single point of a molecule in the DFT code, with a search for lower electronic states, 2 runs (2 to 5 atoms): 6 to 10 s each on 8 vCPUs (AMD EPYC).", "HSE06-D3(BJ) single point of a molecule in the DFT code, with a search for lower electronic states, 2 runs (2 to 5 atoms): 12 to 16 s each on 8 vCPUs (AMD EPYC).", "ωB97M-V single point of a molecule in the DFT code, with a search for lower electronic states, 2 runs (2 to 5 atoms): 30 to 40 s each on 8 vCPUs (AMD EPYC).", "rev-vdW-DF2 single points on 4 structures in the DFT code, with a search for lower electronic states (103 atoms): 150 s on 16 vCPUs (Intel Xeon).", "RPBE single points on 4 structures in the DFT code, with a search for lower electronic states (103 atoms): 71 s on 16 vCPUs (AMD EPYC).", "HSE06-D3(BJ) single points on 4 structures in the DFT code, with a search for lower electronic states (103 atoms): 43 s on one H200.", "ωB97M-V single points on 4 structures in the DFT code, with a search for lower electronic states (103 atoms): 79 s on one H200.", "r²SCAN+rVV10 force constants by finite differences in the DFT code, 5 runs (98 to 103 atoms): 105 to 1,109 s each on 16 vCPUs (AMD EPYC, Intel Xeon).", "r²SCAN+rVV10 force constants by finite differences in the DFT code, 2 runs (2 to 5 atoms): 25 to 86 s each on 8 vCPUs (AMD EPYC).", "single points of a molecule or a capped cluster in HSE06-D3(BJ), ωB97M-V, r²SCAN+rVV10, in a triple-zeta basis, in the DFT code, 8 runs (2 to 11 atoms): 3 to 8 s each on 8 vCPUs (AMD EPYC, AMD EPYC 9755, Intel Xeon).", "CCSD(T) of a molecule or a capped cluster in a triple-zeta basis, with MP2 in a quadruple-zeta one, in the DFT code, 4 runs (9 to 11 atoms): 28 to 62 s each on 16 vCPUs (AMD EPYC, Intel Xeon).", "CCSD(T) of a molecule or a capped cluster in a triple-zeta basis, with MP2 in a quadruple-zeta one, in the DFT code, 4 runs (2 to 6 atoms): 4 to 11 s each on 8 vCPUs (AMD EPYC, AMD EPYC 9755, Intel Xeon)."]}